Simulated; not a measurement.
{"formula": "CrSnSbO6", "space_group": "P4_2nm", "property": "infrared spectrum", "method": {"name": "r²SCAN+U (U = 1 eV on Cr), from the harmonic vibrations at Γ and the Born charges, with those charges from Berry phases, and with the electronic permittivity in HSE06", "program": "dft", "known_error": "In our tests of r²SCAN on 200 measured infrared and Raman lines of 41 crystals, half of the frequencies were within 1.6% and nine in ten within 7%, soft ones worst, but no intensity was compared with a measurement; none of those tests was on a magnet."}, "notes": ["In our tests HSE06's electronic permittivity was 5% below the measured one in MnO, and 7 to 25% below PBEsol+U's in four oxides.", "By symmetry, the optical modes are 3B1 + 9B2, seen in Raman spectra alone; 8A1 + 14E, seen in both Raman and infrared spectra; and 3A2, seen in neither.", "Only a few kinds of bond are examined in naming a mode's motion, so it may also stretch others.", "The magnetic order has less symmetry than the atoms, and the modes are averaged over its domains, so any splitting that it causes is left out.", "The lines are at their harmonic, transverse frequencies. Stability away from Γ wasn't calculated. Intensities are areas, averaged over directions and for a mole of the formula as it's written. A relative one has the largest as 100, and is null where symmetry forbids the line. Brackets give the direction of the field that is absorbed. Only the main shares of the kinetic energy are given.", "The values leave out spin–orbit coupling.", "The remaining notes are on the crystal's structure and ground state.", "In our tests on oxides, the gap in r²SCAN with a U missed measured ones by 0.5 eV on average, and was about as often too wide as too narrow.", "r²SCAN+U can choose the wrong magnetic order, or give one to a crystal that really has none."], "caution": "Some of these results are doubtful; see the notes after them.", "values": {"infrared_active_lines": 22, "strongest_line_cm-1": 491, "its_intensity_km_per_mol": 2394, "total_intensity_km_per_mol": 7183, "highest_polar_longitudinal_frequency_cm-1": 785, "lines": [{"frequency_cm-1": 114, "symmetry": "E (⊥ c)", "relative_intensity": 0, "raman_active": true, "kinetic_energy": "Sn 54%, Sb 38%"}, {"frequency_cm-1": 126, "symmetry": "B1", "relative_intensity": null, "raman_active": true, "kinetic_energy": "O 100%"}, {"frequency_cm-1": 164, "symmetry": "E (⊥ c)", "relative_intensity": 0, "raman_active": true, "kinetic_energy": "Cr 32%, Sb 29%, Sn 23%"}, {"frequency_cm-1": 178, "symmetry": "B2", "relative_intensity": null, "raman_active": true, "kinetic_energy": "Sn 48%, Sb 34%"}, {"frequency_cm-1": 216, "symmetry": "E (⊥ c)", "relative_intensity": 5, "raman_active": true, "kinetic_energy": "Sn 52%, O 26%, Sb 17%"}, {"frequency_cm-1": 220, "symmetry": "A2", "relative_intensity": null, "raman_active": false, "kinetic_energy": "O 100%"}, {"frequency_cm-1": 245, "symmetry": "A2", "relative_intensity": null, "raman_active": false, "kinetic_energy": "O 100%"}, {"frequency_cm-1": 255, "symmetry": "B2", "relative_intensity": null, "raman_active": true, "kinetic_energy": "Sb 48%, Sn 35%, O 17%"}, {"frequency_cm-1": 260, "symmetry": "E (⊥ c)", "relative_intensity": 15, "raman_active": true, "kinetic_energy": "O 60%, Sb 26%"}, {"frequency_cm-1": 278, "symmetry": "E (⊥ c)", "relative_intensity": 0, "raman_active": true, "kinetic_energy": "O 76%"}, {"frequency_cm-1": 295, "symmetry": "E (⊥ c)", "relative_intensity": 16, "raman_active": true, "kinetic_energy": "O 86%"}, {"frequency_cm-1": 296, "symmetry": "A1 (∥ c)", "relative_intensity": 0, "raman_active": true, "kinetic_energy": "Sn 60%, Sb 34%"}, {"frequency_cm-1": 316, "symmetry": "B2", "relative_intensity": null, "raman_active": true, "kinetic_energy": "Cr 70%, O 22%"}, {"frequency_cm-1": 317, "symmetry": "E (⊥ c)", "relative_intensity": 4, "raman_active": true, "kinetic_energy": "Cr 60%, O 21%"}, {"frequency_cm-1": 333, "symmetry": "B1", "relative_intensity": null, "raman_active": true, "kinetic_energy": "O 100%"}, {"frequency_cm-1": 343, "symmetry": "E (⊥ c)", "relative_intensity": 26, "raman_active": true, "kinetic_energy": "Cr 58%, Sb 16%"}, {"frequency_cm-1": 360, "symmetry": "A1 (∥ c)", "relative_intensity": 1, "raman_active": true, "kinetic_energy": "Cr 67%, Sb 25%"}, {"frequency_cm-1": 365, "symmetry": "B1", "relative_intensity": null, "raman_active": true, "kinetic_energy": "O 100%"}, {"frequency_cm-1": 391, "symmetry": "A2", "relative_intensity": null, "raman_active": false, "kinetic_energy": "O 100%"}, {"frequency_cm-1": 491, "symmetry": "A1 (∥ c)", "relative_intensity": 100, "raman_active": true, "kinetic_energy": "O 72%, Cr 17%", "motion": "stretches Cr–O"}, {"frequency_cm-1": 499, "symmetry": "E (⊥ c)", "relative_intensity": 1, "raman_active": true, "kinetic_energy": "O 98%"}, {"frequency_cm-1": 513, "symmetry": "E (⊥ c)", "relative_intensity": 3, "raman_active": true, "kinetic_energy": "O 93%", "motion": "stretches Cr–O"}, {"frequency_cm-1": 544, "symmetry": "E (⊥ c)", "relative_intensity": 29, "raman_active": true, "kinetic_energy": "O 95%", "motion": "stretches Cr–O"}, {"frequency_cm-1": 553, "symmetry": "B2", "relative_intensity": null, "raman_active": true, "kinetic_energy": "O 93%", "motion": "stretches Cr–O"}, {"frequency_cm-1": 571, "symmetry": "E (⊥ c)", "relative_intensity": 10, "raman_active": true, "kinetic_energy": "O 96%", "motion": "stretches Sb–O"}, {"frequency_cm-1": 585, "symmetry": "A1 (∥ c)", "relative_intensity": 0, "raman_active": true, "kinetic_energy": "O 99%", "motion": "stretches Cr–O"}, {"frequency_cm-1": 594, "symmetry": "A1 (∥ c)", "relative_intensity": 3, "raman_active": true, "kinetic_energy": "O 99%"}, {"frequency_cm-1": 617, "symmetry": "E (⊥ c)", "relative_intensity": 0, "raman_active": true, "kinetic_energy": "O 94%", "motion": "stretches Sb–O"}, {"frequency_cm-1": 637, "symmetry": "B2", "relative_intensity": null, "raman_active": true, "kinetic_energy": "O 91%", "motion": "stretches Cr–O"}, {"frequency_cm-1": 642, "symmetry": "E (⊥ c)", "relative_intensity": 82, "raman_active": true, "kinetic_energy": "O 92%", "motion": "stretches Sb–O"}, {"frequency_cm-1": 657, "symmetry": "A1 (∥ c)", "relative_intensity": 0, "raman_active": true, "kinetic_energy": "O 100%", "motion": "stretches Sb–O"}, {"frequency_cm-1": 663, "symmetry": "B2", "relative_intensity": null, "raman_active": true, "kinetic_energy": "O 90%", "motion": "stretches Sb–O"}, {"frequency_cm-1": 680, "symmetry": "B2", "relative_intensity": null, "raman_active": true, "kinetic_energy": "O 88%"}, {"frequency_cm-1": 724, "symmetry": "B2", "relative_intensity": null, "raman_active": true, "kinetic_energy": "O 92%", "motion": "stretches Sb–O"}, {"frequency_cm-1": 740, "symmetry": "A1 (∥ c)", "relative_intensity": 0, "raman_active": true, "kinetic_energy": "O 99%", "motion": "stretches Cr–O and Sb–O"}, {"frequency_cm-1": 758, "symmetry": "A1 (∥ c)", "relative_intensity": 0, "raman_active": true, "kinetic_energy": "O 99%", "motion": "stretches Sb–O"}, {"frequency_cm-1": 782, "symmetry": "B2", "relative_intensity": null, "raman_active": true, "kinetic_energy": "O 99%", "motion": "stretches Sb–O"}]}, "structure": {"cell": {"a": 4.654, "c": 9.33}, "sites": [["Cr", "2a", 0, 0, 0], ["Sn", "2a", 0, 0, 0.3325], ["Sb", "2a", 0, 0, 0.666], ["O", "4c", 0.1884, 0.1884, 0.8322], ["O", "4c", 0.197, 0.197, 0.5044], ["O", "4c", 0.1973, 0.1973, 0.1627]], "relaxed_in": "r²SCAN+U (U = 1 eV on Cr)", "starting_structure": "a calculated one from the Materials Project"}, "ground_state": {"method": "r²SCAN+U", "program": "dft", "energy_above_hull_meV_per_atom": 0, "magnetic_order": "antiferromagnetic"}, "notes_on_the_results": {"notes": ["The second strongest line, at 642 cm⁻¹, is 82% as strong as the strongest, so a small error could make them change places.", "The Born charges, as means over directions and each element's atoms, are 3.36 for Cr, 4.36 for Sn, 5.01 for Sb and −2.12 for O. A line's dipole needn't follow from the mean Born charges, since their principal values run from 2.57 to 3.78 for Cr and from −3.00 to −1.24 for O."]}, "run_times": {"this_property": ["r²SCAN+U finite-difference Γ-point phonons with their ground state (36 atoms, 32 k-points, spin-polarised): 24 min on 16 vCPUs (Intel Xeon).", "r²SCAN+U single point with Berry-phase polarisation, 55 runs (36 atoms, 112 k-points, spin-polarised): 52 s to 4.6 min each on 16 vCPUs (Intel Xeon), summing to 1.9 h.", "HSE06 single point (36 atoms, 12 k-points, spin-polarised): 87 s on 16 vCPUs (Intel Xeon).", "HSE06 DFPT permittivity and Born charges with their ground state (36 atoms, 12 k-points, further k-points of its own for the field's response, spin-polarised): 13 min on 32 vCPUs (Intel Xeon).", "Together these used 44 vCPU-hours."]}}